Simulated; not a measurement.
{"formula": "YNi3Ge2", "space_group": "C2/m", "property": "magnetic ground state among collinear orders", "method": {"name": "r²SCAN", "program": "dft", "known_error": "On metals of V to Ni other than oxides and halides in our tests, it told rightly whether a magnet has a net moment or is an antiferromagnet in 82 of 96, made strong magnets' net moments 14% too large on average, and gave moments to 13 of 22 that have no magnetic order. Its competing phases and elements may have used any of our builds. Put on one zero, their energies agreed within 0.13 meV per atom in nine of ten, but about one magnetic run in fifty ended in another state."}, "notes": ["The moments are spins alone, and a site's is that within a sphere whose radius is about 0.4 of its atom's shortest bond.", "A label such as Ni1 counts that element's sites, in the structure's order.", "The polarisation is averaged over about 0.1 eV.", "Moments that are too large can reverse the polarisation's sign, as they do in iron.", "In our tests r²SCAN made most magnetic metals' net moments too large, a few by over half. A weak moment can be several times too large, and even a large one may not be real."], "caution": "Some of these results are doubtful; see the notes after them.", "structure": {"cell": {"a": 15.489, "b": 3.828, "c": 9.375, "beta": 107}, "sites": [["Y", "2a", 0, 0, 0], ["Y", "4i", 0.1569, 0, 0.7015], ["Ni", "2d", 0, 0.5, 0.5], ["Ni", "4i", 0.0473, 0, 0.3406], ["Ni", "4i", 0.2143, 0, 0.391], ["Ni", "4i", 0.323, 0, 0.0306], ["Ni", "4i", 0.3758, 0, 0.7969], ["Ge", "4i", 0.1991, 0, 0.1303], ["Ge", "4i", 0.3594, 0, 0.5441], ["Ge", "4i", 0.4669, 0, 0.2238]], "relaxed_in": "r²SCAN", "starting_structure": "a calculated one from the Alexandria database"}, "values": {"magnetic_order": "ferromagnetic", "kind_of_order_is_decided_in_this_method": false, "net_moment_μB_per_formula_unit": 0.35, "magnetisation_T": 0.046, "site_moments_μB": {"Ni1": 0.3, "Ni2": 0.3, "Ni5": 0.11}, "spin_polarisation_at_fermi_level_percent": 1, "list_of_orders": [{"order": "parallel spins", "energy_meV_per_magnetic_atom": 0}, {"order": "spins opposed in none of the Ni2–Ni2 pairs at 6.12 Å and all at 6.41 Å", "energy_meV_per_magnetic_atom": 1.3}, {"order": "spins opposed in all of the Ni2–Ni2 pairs at 6.12 Å and none at 6.41 Å", "energy_meV_per_magnetic_atom": 4.9}, {"order": "spins opposed in all of the Ni2–Ni2 pairs at 6.12 Å and all at 6.41 Å", "energy_meV_per_magnetic_atom": 7.0}]}, "ground_state": {"method": "r²SCAN", "program": "dft", "energy_above_hull_meV_per_atom": 0}, "notes_on_the_results": {"notes": ["By their coarse meshes of k-points, the list's energies can be several meV off.", "The magnetic order is undecided, since the lowest states are too close to rank with confidence. One of them has opposed spins and no net moment, and the values are for another. DFT often gives a metal weak moments that the real one lacks, so this one's may not be real.", "This is the lowest state found from 15 collinear starts. The list's distances and energies, per magnetic atom, are from rougher runs with fewer k-points, on the structure relaxed from parallel spins. With the full k-points, and relaxed only where that promised a gain, the best other state lies 1.4 meV per magnetic atom higher. The list leaves out the state without moments, which lies at +9.8. The atoms that count as magnetic here are 1/3 of the Ni."]}}